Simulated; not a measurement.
{"formula": "Sc4RhPd2", "space_group": "R-3m", "property": "electric field gradients and quadrupole couplings", "method": {"name": "r²SCAN", "program": "our DFT code", "known_error": "In our tests on 74 crystals, 83 quadrupole couplings of various elements lay typically 10% from the measured ones, and within 25% four times in five, though small ones can be far off."}, "notes": ["The gradients are for atoms at rest. Vzz is the tensor's principal value of largest size. A coupling is the size of eQVzz/h, for the isotope's tabulated quadrupole moment Q (Stone, IAEA, INDC(NDS)-0833, 2021). A site's number counts its element's sites in the structure's order.", "The gradient at Pd is what is left of large parts that cancel. In our repeats of gradients over 0.3 × 10²¹ V/m² that passed our other checks, our DFT code's and VASP's sizes differed by over a quarter at 3 of 36 sites of Pd and 12 of 55 of Pt."], "caution": "Some of these results are doubtful; see the notes after them.", "values": {"sites": {"Sc1": {"Vzz_1e21_V_per_m2": -3.3, "asymmetry": 0.0, "Vzz_axis": "along c (along its bonds to Pd and Rh)", "isotope": "45Sc", "quadrupole_coupling_size_MHz": 17.6, "highest_NQR_line_MHz": 3.77}, "Sc2": {"Vzz_1e21_V_per_m2": 3.1, "asymmetry": 0.0, "Vzz_axis": "along c (towards a neighbouring Pd)", "isotope": "45Sc", "quadrupole_coupling_size_MHz": 16.5, "highest_NQR_line_MHz": 3.54}, "Rh": {"Vzz_1e21_V_per_m2": 0.46, "asymmetry": 0.0}, "Pd": {"Vzz_1e21_V_per_m2": -2.61, "asymmetry": 0.0, "isotope": "105Pd", "quadrupole_coupling_size_MHz": 41.6, "highest_NQR_line_MHz": 12.5}}}, "structure": {"cell": {"a": 4.572, "c": 22.536}, "sites": [["Sc", "6c", 0, 0, 0.1247], ["Sc", "6c", 0, 0, 0.3756], ["Rh", "3a", 0, 0, 0], ["Pd", "6c", 0, 0, 0.2517]], "relaxed_in": "r²SCAN", "starting_structure": "a guess, made by putting other elements into a known structure and scaling its cell"}, "ground_state": {"method": "r²SCAN", "program": "our DFT code", "energy_above_hull_meV_per_atom": 49, "magnetic_order": "none"}, "notes_on_the_results": {"notes": ["At Rh and Pd, a coarser mesh of k-points may change the gradient by up to a quarter, or by 0.04 × 10²¹ V/m² where it is small."]}, "run_times": {"this_property": ["Our DFT code, r²SCAN single point with electric field gradients (7 atoms, 2,916 k-points): 14 s on 16 vCPUs (AMD EPYC).", "Our DFT code, r²SCAN single point with electric field gradients (7 atoms, 1,372 k-points): 23 s on 4 vCPUs (AMD EPYC).", "Together these used 5.3 vCPU-minutes."]}}